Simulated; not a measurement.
{"formula": "Sr4MgPd", "space_group": "C2/c", "property": "electric field gradients and quadrupole couplings", "method": {"name": "r²SCAN", "program": "our DFT code", "known_error": "In our tests on 74 crystals, 83 quadrupole couplings of various elements lay typically 10% from the measured ones, and within 25% four times in five, though small ones can be far off."}, "notes": ["The gradients are for atoms at rest. Vzz is the tensor's principal value of largest size. A coupling is the size of eQVzz/h, for the isotope's tabulated quadrupole moment Q (Stone, IAEA, INDC(NDS)-0833, 2021). A site's number counts its element's sites in the structure's order.", "The gradient at Pd is what is left of large parts that cancel. In our repeats of gradients over 0.3 × 10²¹ V/m² that passed our other checks, our DFT code's and VASP's sizes differed by over a quarter at 3 of 36 sites of Pd and 12 of 55 of Pt."], "caution": "Some of these results are doubtful; see the notes after them.", "values": {"sites": {"Sr1": {"Vzz_1e21_V_per_m2": -3.14, "asymmetry": 0.36, "isotope": "87Sr", "quadrupole_coupling_size_MHz": 23.2, "highest_NQR_line_MHz": 3.82}, "Sr2": {"Vzz_1e21_V_per_m2": 1.77, "asymmetry": 0.67, "isotope": "87Sr", "quadrupole_coupling_size_MHz": 13.1, "highest_NQR_line_MHz": 2.09}, "Mg": {"Vzz_1e21_V_per_m2": -0.54, "asymmetry": 0.03, "Vzz_axis": "at 65° to its shortest bond (to Sr)", "isotope": "25Mg", "quadrupole_coupling_size_MHz": 2.58, "highest_NQR_line_MHz": 0.775}, "Pd": {"Vzz_1e21_V_per_m2": 6.34, "asymmetry": 0.74, "isotope": "105Pd", "quadrupole_coupling_size_MHz": 101, "highest_NQR_line_MHz": 27.9}}}, "structure": {"cell": {"a": 9.89, "b": 14.352, "c": 7.041, "beta": 108.15}, "sites": [["Sr", "8f", 0.105, 0.1637, 0.0465], ["Sr", "8f", 0.2159, 0.4178, 0.3847], ["Mg", "4e", 0, 0.6274, 0.25], ["Pd", "4e", 0, 0.001, 0.25]], "relaxed_in": "r²SCAN", "starting_structure": "a calculated one from the Alexandria database"}, "ground_state": {"method": "r²SCAN", "program": "our DFT code", "energy_above_hull_meV_per_atom": 73, "magnetic_order": "none"}, "notes_on_the_results": {"notes": ["At Sr1, Sr2 and Pd, a coarser mesh of k-points may change the gradient by up to a quarter, or by 0.04 × 10²¹ V/m² where it is small."]}, "run_times": {"this_property": ["Our DFT code, r²SCAN single point with electric field gradients, 2 runs (12 atoms): 15 s (200 k-points) and 31 s (480 k-points) on 16 vCPUs (AMD EPYC)."]}}